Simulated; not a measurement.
{"formula": "(Br3)(AsF6)", "space_group": "P-1", "property": "effective masses", "method": {"name": "r²SCAN+rVV10 without spin–orbit coupling or phonons, as the bare bands' conductivity masses, averaged over each edge's carriers at 300 K", "program": "The DFT code and BoltzTraP2 26.3.1"}, "notes": ["A carrier's mass is the harmonic mean over directions.", "The distance to the next band is the least at one k-point, among the states within 0.1 eV of the edge.", "Coordinates of k are in the reciprocal axes of the conventional cell.", "The remaining notes are on the crystal's structure and ground state.", "In a crystal of molecules, the gap in r²SCAN+rVV10 was typically 35 to 45% narrower than by G₀W₀ in our tests."], "values": {"electron_mass_mₑ": 6.2, "electron_masses_by_direction_mₑ": {"at 21° from [11−1]": 3.8, "at 18° from [101]": 5.2, "at 21° from [1−10]": 32}, "electron_density_of_states_mass_mₑ": 8.1, "effective_density_of_conduction_states_at_300_K_per_cm3": 5.8e+20, "conduction_bottom_at": "near k = (0.27, 0.31, −0.37)", "distance_to_the_next_conduction_band_eV": 0.0, "hole_mass_mₑ": 5.1, "hole_masses_by_direction_mₑ": {"at 14° from [111]": 2.8, "at 24° from [1−10]": 5.8, "at 4° from [11−1]": 16}, "hole_density_of_states_mass_mₑ": 5.1, "effective_density_of_valence_states_at_300_K_per_cm3": 2.9e+20, "valence_top_at": "zone-boundary point k = (0.5, 0.5, 0.5)", "distance_to_the_next_valence_band_eV": 0.02}, "structure": {"cell": {"a": 5.293, "b": 7.598, "c": 9.639, "alpha": 91.17, "beta": 79.49, "gamma": 80.23}, "sites": [["As", "2i", 0.0526, 0.2313, 0.1993], ["Br", "2i", 0.293, 0.2311, 0.5465], ["Br", "2i", 0.3203, 0.1789, 0.7797], ["Br", "2i", 0.4088, 0.6305, 0.1717], ["F", "2i", 0.0312, 0.0287, 0.2787], ["F", "2i", 0.0872, 0.4353, 0.1213], ["F", "2i", 0.1788, 0.6568, 0.6645], ["F", "2i", 0.1799, 0.7993, 0.8979], ["F", "2i", 0.2966, 0.1209, 0.0653], ["F", "2i", 0.2992, 0.2614, 0.2941]], "relaxed_in": "r²SCAN+rVV10", "starting_structure": "a calculated one from the Materials Project"}, "ground_state": {"method": "r²SCAN+rVV10", "program": "dft", "energy_above_hull_meV_per_atom": 0, "magnetic_order": "none"}, "notes_on_the_results": {"on_the_method": {"known_error": "We have no test on crystals of molecules or on bands as narrow as its electrons' and holes', whose masses depend strongly on the functional, and whose real carriers often hop as small polarons."}}, "run_times": {"this_property": ["r²SCAN+rVV10 single point with band energies, 5 runs (20 atoms, 24 k-points): from 12 s (bands at 82 k-points) to 26 s (bands at 320 k-points) on 16 vCPUs (AMD EPYC), summing to 91 s.", "r²SCAN+rVV10 single point with band energies (20 atoms, 24 k-points, bands at 1 k-point): 10 s on 4 vCPUs (AMD EPYC).", "BoltzTraP2, band interpolation and Boltzmann transport (20 atoms, 5 bands, 389 irreducible k-points): 5 s on 4 vCPUs (AMD EPYC).", "Together these used 25 vCPU-minutes."]}}